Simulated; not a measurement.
{"formula": "YBiV2O8", "space_group": "I-4m2", "property": "vacancy", "of": {"defect": "Y vacancy", "charge": 0}, "method": {"name": "r²SCAN supercell, relaxed in a fixed cell", "program": "dft", "known_error": "In 25 pure metals the vacancy's energy was 0.3 eV from the measured one on average and up to 1.1 eV off, and five vacancies other than O's in compounds with a gap were 0.2 to 1.1 eV too low; no alloy or metallic compound was checked, and of magnetic compounds only two oxides, whose O vacancies were 0.3 and 0.9 eV too high."}, "notes": ["It is in a supercell of 72 atoms that repeats every 10.2 Å.", "In the compound the chemical potential of Y is at most its element's, and wherever it is lower, the vacancy costs less by as much.", "Only the neutral defect was calculated, though in a crystal with a gap a charged one may cost less.", "The values leave out spin–orbit coupling."], "values": {"formation_energy_with_its_atom_put_in_its_element_eV": 14.97, "the_same_with_no_atom_moved_eV": 17.14, "element_as": "hcp Y (space group P6_3/mmc, ferromagnetic in r²SCAN, unlike the real metal; the moments lower that metal by about 40 meV per Y atom)", "change_of_net_moment_muB": 1.0}, "structure": {"cell": {"a": 7.219, "c": 6.362}, "sites": [["Y", "2a", 0, 0, 0], ["Bi", "2c", 0, 0.5, 0.25], ["V", "2b", 0, 0, 0.5], ["V", "2d", 0, 0.5, 0.75], ["O", "8i", 0.1795, 0, 0.6749], ["O", "8i", 0.3148, 0, 0.0816]], "relaxed_in": "r²SCAN", "starting_structure": "a calculated one from the Materials Project"}, "ground_state": {"method": "r²SCAN", "program": "dft", "energy_above_hull_meV_per_atom": 5, "magnetic_order": "none"}, "notes_on_the_results": {"notes": ["Relaxing moves the nearest atoms: 8 O by between 0.79 Å inwards and 0.32 Å outwards. That counts only the distance from the site, and the whole move is up to 2.50 Å. The distances that shorten by 0.4 Å or more, to under 3.6 Å, are 1 O–V from 3.86 to 1.74 Å, 1 O–O from 2.77 to 1.32 Å, 1 V–V from 3.94 to 3.19 Å, 1 Bi–O from 4.69 to 2.24 Å, 1 O–V from 4.34 to 2.73 Å, 1 O–V from 3.86 to 3.32 Å and 16 more, which may include new bonds. Further out, 1 V and 1 O move by 0.8 to 2.6 Å.", "The crystal's gap in r²SCAN is 3.06 eV, and the vacancy leaves 1.0 empty states in it, about 1.8 eV above the valence band. Its filled levels lie up to about 0.2 eV above the valence band.", "A learned potential (PET-OMat) gave DFT its first guess. It also pushed the atoms around this vacancy to look for other minima, and the lowest that it reached in that way led DFT to a higher form. Six further starting structures for DFT had a new bond between two of the vacancy's anions, or one anion moved into the empty site. One of the second kind gave the lowest form. Also relaxed: the same site from a starting structure with bonded anions, 0.47 eV higher (its largest move is O's 1.62 Å and its shortest new contact is O–O at 1.32 Å); the same site from a starting structure with an anion in the empty site, 0.56 eV higher (its largest move is O's 0.94 Å and its shortest new contact is O–O at 1.42 Å); the same site from a pushed guess, 0.56 eV higher (its largest move is O's 0.98 Å and its shortest new contact is O–O at 1.42 Å); the same site from its first guess, 1.05 eV higher; the same site from a starting structure with bonded anions, 1.54 eV higher; the same site from a starting structure with bonded anions, 2.04 eV higher.", "The remaining notes are on the crystal's structure and ground state.", "Without spin–orbit coupling, a wide gap in r²SCAN of an oxide of Bi is typically within about 10% of the measured edge of absorption."]}, "run_times": {"this_property": ["The learned potential PET-OMat, relaxations of a supercell with a vacancy (71 atoms, 1 defect position): 2.5 min on 16 vCPUs (AMD EPYC).", "r²SCAN relaxation in a fixed cell, 14 runs (9 k-points): from 27 s (71 atoms, spin-polarised, 5 steps) to 3.3 min (71 atoms, spin-polarised, 29 steps) on 16 vCPUs, summing to 16 min.", "r²SCAN single point, 19 runs (71 atoms): from 14 s (9 k-points) to 2.1 min (9 k-points, spin-polarised) on 16 vCPUs, summing to 12 min.", "r²SCAN single point, 2 runs (12 atoms): 6 s (54 k-points) and 6 s (96 k-points) on 4 vCPUs (AMD EPYC).", "Together these used 8.1 vCPU-hours.", "Its runs, timed or not, include those on the perfect crystal, but not any shared ones behind its element's energy."]}}